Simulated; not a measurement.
{"formula": "Te2O5", "space_group": "P2_1", "property": "point defect", "of": {"defect": "N on O's site", "site": ["O", "2a", 0.0336, 0.6477, 0.0966]}, "method": {"name": "HSE06 supercell at one k-point, with the atoms held where r²SCAN left them after a search in PBEsol, and corrected for its size", "program": "VASP 6.6.1, with our DFT code for the band gap and the permittivities, and pydefect 0.10.1 for the correction", "known_error": "Only two deep acceptors' levels were checked, which were 0.06 and 0.13 eV deeper than measured."}, "notes": ["Only the nearest neighbours are listed, so longer bonds may be left out.", "The remaining notes are on the crystal's structure and ground state.", "The gap in r²SCAN is typically 20 to 30% too narrow, by our tests."], "caution": "Some of these results are doubtful; see the notes after them.", "structure": {"cell": {"a": 5.411, "b": 4.73, "c": 8.029, "beta": 103.83}, "sites": [["Te", "2a", 0.1378, 0, 0.3785], ["Te", "2a", 0.2562, 0.3866, 0.0106], ["O", "2a", 0.0336, 0.6477, 0.0966], ["O", "2a", 0.1223, 0.3467, 0.4885], ["O", "2a", 0.1676, 0.5798, 0.7932], ["O", "2a", 0.333, 0.2078, 0.2238], ["O", "2a", 0.4692, 0.1464, 0.9085]], "relaxed_in": "r²SCAN", "starting_structure": "a measured one from the Crystallography Open Database"}, "values": {"host_band_gap_eV": 3.17, "stable_charges": null, "transition_levels": [{"charges": "+3/+2", "above_valence_band_eV": 0.66, "below_conduction_band_eV": 2.5}, {"charges": "+2/0", "above_valence_band_eV": null, "below_conduction_band_eV": null}, {"charges": "0/-1", "above_valence_band_eV": 1.6, "below_conduction_band_eV": 1.56}]}, "ground_state": {"method": "r²SCAN", "program": "our DFT code", "energy_above_hull_meV_per_atom": 0, "magnetic_order": "none"}, "notes_on_the_results": {"notes": ["Charges from +3 to −1 were calculated, in a supercell of 56 atoms whose images lie 9.5 Å apart. There, at one mean-value k-point, away from Γ, VASP relaxed 17 defect structures with PBEsol, and then, with r²SCAN, the best at each charge that the defect held. A relaxation stops, often at its first step in the second functional, once it is predicted to gain under 4 meV more in the first or 8 meV in the second, and that gain is counted. One that runs out of steps may have up to 50 meV left. The size correction (after Kumagai and Oba) uses a static permittivity of 8.6 to 18.9 by axis. Of three sites it is on the one that is lowest at a charge of −1, by 0.38 and 0.41 eV in PBEsol. Its other charges were started only there, and on another site its levels may differ. Of the five sites that O has, only three were calculated.", "VASP then ran HSE06 on five of the defect's structures and on the perfect cell, with the atoms held. Those are the states that were stable in r²SCAN or might become so, and the hybrid hasn't tested any other charge. The valence-band top is the perfect cell's highest level, moved by r²SCAN's step from its k-point to the true top, and the gap of 3.2 eV is HSE06's by our DFT code. These values leave out spin–orbit coupling, which hardly changes the ground state's gap.", "The study in r²SCAN has these doubts. The closed shell at a charge of +1 came out unstable beside a stable open one, from whose structure it wasn't started. So a lower form or spin of it may have been missed, and its energy and levels aren't settled. The hybrid ran only on its structures, so a level beside a charge of +1 isn't settled here either.", "As the Fermi level rises through the gap, the defect's charge seems to go from +3 to +2, then 0, then −1. (+3/+2) lies 0.66 eV above the valence-band top and 2.50 eV below the conduction-band bottom. (+2/0) isn't settled, and came out 1.11 eV above the valence-band top and 2.05 eV below the conduction-band bottom. It takes more than one electron at once (negative U), and there the charge +1 lies 0.53 eV higher. (0/−1) lies 1.60 eV above the valence-band top and 1.56 eV below the conduction-band bottom.", "Counting from the valence-band top, the study from r²SCAN's energies, in the same gap, has (+3/+2) at 0.68 eV; (+2/0) at 1.05 eV; (0/−1) at 1.63 eV. Not all of that study's levels are settled.", "At a charge of −1, it has 3 Te at 1.96 to 2.39 Å, where O had 2 Te at 1.96 Å. At a charge of 0, with one unpaired electron and 82% of the atoms' spin on one N, it has 2 Te at 2.05 Å, where O had 2 Te at 1.96 Å. At a charge of +2, with one unpaired electron and 80% of the atoms' spin on one N and one O, it has 1 O at 1.26 Å, where O had 2 Te at 1.96 Å, and one O atom has moved 2.2 Å towards the defect's site. At a charge of +3, it has 1 O at 1.19 Å, where O had 2 Te at 1.96 Å, and one O atom has moved 2.2 Å towards the defect's site.", "At a charge of +3, HSE06 leaves a force of 2.6 eV/Å, net of any in the perfect cell, on an atom, so that state might gain up to some tenths of an eV by relaxing.", "HSE06 often makes so wide a gap too narrow, by a few tenths of an eV or, in the widest, by over 2 eV, so levels may lie further from one edge or both than is given, and one just inside the true gap may be missed."]}, "run_times": {"this_property": ["Our DFT code, r²SCAN single point (14 atoms, 48 k-points): 6 s on 4 vCPUs (AMD EPYC).", "Our DFT code, HSE06 single point with band energies (14 atoms, 48 k-points, bands at 2 k-points): 53 s on 16 vCPUs (AMD EPYC).", "Our DFT code, r²SCAN single point with band energies (14 atoms, 90 k-points, bands at 4 k-points): 9 s on 4 vCPUs (AMD EPYC).", "Our DFT code, r²SCAN DFPT Γ-point phonons, permittivity and Born charges with their ground state (14 atoms, 80 k-points, 80-point k-mesh for the density and further k-points of its own for the field's response): 26 s on 16 vCPUs (AMD EPYC).", "pydefect, finite-size charge corrections, 22 runs: 2 to 3 s each on 4 vCPUs, summing to 47 s.", "Its runs, timed or not, include those on the perfect crystal, and the semilocal search for the defect's structures."]}}